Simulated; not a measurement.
{"formula": "MgAg4Ga3", "space_group": "C2/m", "property": "electric field gradients and quadrupole couplings", "method": {"name": "r²SCAN", "program": "dft", "known_error": "In our tests on 74 crystals, 83 quadrupole couplings of various elements lay typically 10% from the measured ones, and within 25% four times in five, though small ones can be far off."}, "notes": ["The gradients are for atoms at rest. Vzz is the tensor's principal value of largest size. A coupling is the size of eQVzz/h, for the isotope's tabulated quadrupole moment Q (Stone, IAEA, INDC(NDS)-0833, 2021). A site's number counts its element's sites in the structure's order."], "caution": "Some of these results are doubtful; see the notes after them.", "structure": {"cell": {"a": 16.711, "b": 4.112, "c": 4.125, "beta": 103.91}, "sites": [["Mg", "2a", 0, 0, 0], ["Ag", "4i", 0.1264, 0, 0.6238], ["Ag", "4i", 0.3735, 0, 0.8758], ["Ga", "2d", 0, 0.5, 0.5], ["Ga", "4i", 0.2495, 0, 0.2497]], "relaxed_in": "r²SCAN", "starting_structure": "a calculated one from the Alexandria database"}, "values": {"sites": {"Mg": {"Vzz_1e21_V_per_m2": -0.13, "asymmetry": 0.05, "isotope": "25Mg", "quadrupole_coupling_size_MHz": 0.617, "highest_NQR_line_MHz": 0.185}, "Ag1": {"Vzz_1e21_V_per_m2": -0.88, "asymmetry": 0.92}, "Ag2": {"Vzz_1e21_V_per_m2": -0.92, "asymmetry": 0.84}, "Ga1": {"Vzz_1e21_V_per_m2": 1.92, "asymmetry": 0.01, "Vzz_axis": "at 45° to its shortest bond (to Ag)", "isotope": "69Ga", "quadrupole_coupling_size_MHz": 7.95, "highest_NQR_line_MHz": 3.98}, "Ga2": {"Vzz_1e21_V_per_m2": -1.06, "asymmetry": 0.16, "Vzz_axis": "along a", "isotope": "69Ga", "quadrupole_coupling_size_MHz": 4.37, "highest_NQR_line_MHz": 2.19}}}, "ground_state": {"method": "r²SCAN", "program": "dft", "energy_above_hull_meV_per_atom": 61, "magnetic_order": "none"}, "notes_on_the_results": {"notes": ["At Ga2, a coarser mesh of k-points changes the gradient by 10%.", "By Löwdin's projections, Ga1's p orbital along the axis of Vzz holds 0.92 electrons, and the two across it 1.02 each on average; Ga2's p orbital along the axis of Vzz holds 0.92 electrons, and the two across it 0.75 each on average. These counts move charge from anions to cations, so they compare only between sites with like neighbours, and to about 0.03 electron. In our tests an imbalance of under 0.2 electron followed the gradient poorly.", "At Mg, Ag1 and Ag2, a coarser mesh of k-points may change the gradient by up to a quarter, or by 0.04 × 10²¹ V/m² where it is small.", "Where the asymmetry is near 1, Vzz's sign and axis say little.", "The remaining notes are on the crystal's structure and ground state.", "The crystal's structure is within 0.1 Å of space group I4/mmm."]}, "run_times": {"this_property": ["r²SCAN single point with electric field gradients, 2 runs (8 atoms): 15 s (1,404 k-points) and 33 s (3,087 k-points) on 16 vCPUs (AMD EPYC).", "r²SCAN single point (8 atoms, 720 k-points): 12 s on 16 vCPUs (AMD EPYC).", "Together these used 16 vCPU-minutes."]}}